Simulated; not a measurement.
{"material": "amorphous Sc₅₀Ta₅₀ oxide", "nominal_atomic_percent": {"O": 66.67, "Sc": 16.67, "Ta": 16.67}, "how_its_cells_were_made": "The learned potential PET-MAD-S 1.6 cooled 6 melts of about 102 atoms (starting temperature 4100 to 4400 K) at 91 to 96 K/ps, with its pressure corrected to DFT's, to 45% of their starting temperature, and then to 300 K in a few ps. VASP, in r²SCAN+rVV10 without spin, then relaxed each glass's atoms and volume at 0 K. Springs kept the hot anions from pairing. So fast a quench leaves more disorder than a real glass has, and the composition may really crystallise or unmix.", "cell": "Number 2 of 6. One cell's values scatter about the glass's.", "atoms_in_the_cell": {"O": 68, "Sc": 17, "Ta": 17}, "structure": {"method": "A learned potential's quench, last relaxed in r²SCAN+rVV10 by our DFT code.", "cubic_cell_side_angstrom": 10.83, "positions_angstrom": {"O": [[7.79, 6.36, 6.69], [2.87, 5.48, 3.7], [0.6, 9.77, 10.2], [6.17, 7.44, 8.32], [2.53, 8.03, 9.54], [9.33, 2.77, 2.14], [2.95, 2.92, 2.53], [4.54, 3.08, 4.41], [6.87, 3.74, 6.63], [4.85, 0.65, 5.58], [1.28, 9.71, 5.06], [9.61, 9.55, 3.16], [10.42, 6.59, 4.53], [7.12, 2.26, 10.43], [4.94, 9.59, 0.47], [4.28, 9.37, 8.58], [4.55, 2.88, 7.49], [9.95, 1.38, 5.67], [4.62, 6.31, 10.37], [10.2, 4.48, 10.36], [7.59, 10.37, 9.69], [9.89, 5.54, 2.12], [8.63, 7.6, 1.4], [8.69, 2.81, 8.59], [5.9, 9.36, 2.95], [1.89, 5.35, 1.15], [7.7, 6.34, 10.11], [2.55, 0.68, 9.92], [0.8, 2.65, 0.37], [7.83, 4.48, 0.91], [7.99, 5.94, 3.69], [6.13, 4.43, 9.11], [4.2, 7.65, 3.37], [2.14, 9.87, 1.43], [0.81, 3.8, 3.83], [10.75, 7.04, 10.53], [3.2, 7.68, 1.22], [3.08, 0.37, 7.45], [9.12, 8.4, 8.95], [10.62, 4.13, 6.61], [1.43, 2.54, 8.13], [5.48, 6.21, 5.22], [2.46, 4.37, 6.11], [0.48, 0.83, 2.6], [9.22, 8.92, 6.29], [3.81, 8.97, 5.9], [0.52, 7.79, 2.46], [5.04, 1.14, 1.68], [3.33, 10.39, 3.5], [10.4, 6.54, 7.16], [7.84, 8.32, 4.07], [3.98, 6.32, 7.47], [7.53, 0.63, 4.47], [2.13, 1.65, 5.07], [5.26, 1.19, 9.12], [6.97, 1.25, 7.1], [7.65, 0.12, 1.52], [6.64, 3.16, 3.22], [9.84, 0.83, 10.8], [6.91, 9.52, 6.94], [1.07, 9.46, 7.64], [1.8, 6.9, 6.11], [1.57, 5.34, 8.94], [9.03, 3.68, 4.53], [5.0, 4.13, 1.11], [5.94, 6.35, 1.76], [3.13, 3.42, 10.03], [9.68, 0.32, 8.0]], "Sc": [[8.53, 0.04, 6.25], [10.36, 2.29, 7.42], [6.18, 0.39, 0.07], [5.35, 10.73, 7.42], [3.63, 6.96, 5.25], [1.02, 0.7, 0.62], [3.86, 6.01, 1.93], [9.09, 2.72, 0.03], [0.94, 5.68, 3.07], [5.95, 5.47, 7.03], [0.89, 9.83, 3.14], [1.38, 8.12, 0.48], [0.32, 8.29, 6.24], [6.19, 2.26, 5.38], [10.45, 2.16, 3.84], [6.23, 7.2, 3.6], [9.22, 5.36, 5.72]], "Ta": [[4.33, 7.44, 8.88], [3.23, 2.14, 8.58], [6.74, 2.63, 8.54], [6.25, 5.35, 0.04], [3.09, 10.6, 5.35], [7.95, 8.06, 7.53], [1.14, 5.4, 7.14], [2.6, 3.36, 4.51], [4.8, 2.77, 2.4], [9.42, 10.25, 9.57], [7.64, 10.15, 3.13], [4.04, 9.24, 2.03], [8.23, 4.13, 2.89], [9.37, 7.52, 3.11], [9.34, 6.08, 0.26], [1.47, 4.23, 10.54], [2.32, 9.88, 8.87]]}}, "density": {"method": "The volume that VASP's r²SCAN+rVV10 gave after the learned potential's quench.", "known_error": "It was 4% from the measured density (root mean square) in 45 oxide glasses and dense films.", "g_per_cm3": 6.44}, "thermal_conductivity": {"method": "Calculated by the harmonic theory of Allen and Feldman, in r²SCAN+rVV10 without spin, by our plane-wave PAW DFT code. That relaxed the cell's atoms again at its volume, to 0.003 eV/Å, and found its force constants by perturbation theory, at 500 eV and Γ. They were interpolated to 4×4×4 wavevectors, with the long-ranged forces of the Born charges. A mode's diffusivity sums its couplings to the others by the heat flux, and we gave that sum's delta function a Gaussian's standard deviation of 1.1 meV, which is four spacings of the lower half of the modes. The modes have Bose–Einstein statistics, and the structure is frozen at every temperature. Anharmonicity, the long free paths of sound waves, any electrons' heat and a film's interfaces are left out.", "known_error": "It usually reads low, and it failed its check on films. For about 55 bulk oxide glasses at room temperature, it gave a median 0.8 of the measured value, and 0.65 to 1.1 for eight in ten. About a quarter of those were measured as diffusivities, which we multiplied by our own heat capacities. For 19 oxide and nitride films the median was 0.8 too, but that range was 0.5 to 1.6, and it predicted the changes between one laboratory's films no better than assuming none. In–Zn and In–Ga–Zn oxides read 0.45 to 0.75, and no oxide of Hf or Zr could be checked. Other temperatures are nearly unchecked, and the cold values can be much lower still, as Si₃N₄'s was at 100 K.", "at_300_k_w_per_m_k": 0.868, "along_x_y_and_z_at_300_k_w_per_m_k": [0.941, 0.834, 0.829], "by_temperature_w_per_m_k": {"100 K": 0.405, "150 K": 0.58, "200 K": 0.709, "250 K": 0.802, "300 K": 0.868, "400 K": 0.952, "500 K": 0.999, "600 K": 1.03}}, "dielectric_response": {"method": "Perturbation theory in r²SCAN+rVV10 by our DFT code, on a shifted 2×2×2 mesh, with the ions' part from the harmonic modes at Γ. One soft mode can dominate that part in a cell.", "known_error": "These weren't themselves checked against measurements. In 356 oxide cells both constants were a median 2% above those of a method in VASP, whose static constant erred by about 25% against measured oxides. That one was 1.6 to 1.8 times too high for five of nine films with much La or Zr, and only 0.4 to 0.6 of the four highest measured constants, those of Nb₂O₅, SrTa₂O₆, LaLuO₃ and a bismuth borate.", "electronic_dielectric_constant": 4.38, "static_dielectric_constant": 21.4, "mean_born_charges_e": {"O": -2.42, "Sc": 3.97, "Ta": 5.73}}, "run_times": ["r²SCAN+rVV10 relaxation, perturbation theory with a field and Allen–Feldman sums in our DFT code (102 atoms): 603 s on 16 vCPUs (AMD EPYC)."]}